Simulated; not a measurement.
{"formula": "CsNaV2Cl8", "space_group": "R-3", "property": "refractive index and optical absorption", "method": {"name": "r²SCAN+U+rVV10 by independent particles, moved to HSE06's gap, without excitons, local fields, phonons or spin–orbit coupling", "program": "dft", "known_error": "We have no test on magnets, and in our tests on 54 other crystals with direct gaps over 1.2 eV, it missed the refractive index measured below the gap by 3% on average."}, "notes": ["In a magnet one shift for all transitions is crude, and those within an ion's own shell, which colour many such crystals, are missing.", "The onsets share the error of HSE06's gap. In our tests on 44 magnetic insulators of 3d metals, HSE06 missed the measured gap, mostly an edge of absorption, by 0.7 eV on average, and was usually too wide.", "Coordinates of k are in the reciprocal axes of the conventional cell.", "The remaining notes are on the crystal's structure and ground state.", "In our tests on five chlorides and bromides, the gap in r²SCAN with a U was up to 1.5 eV too narrow.", "r²SCAN+U+rVV10 can choose the wrong magnetic order, or give one to a crystal that really has none."], "caution": "The crystal's structure or ground state is in some doubt; see the notes after the results.", "structure": {"cell": {"a": 6.509, "c": 27.533}, "sites": [["Cs", "3a", 0, 0, 0], ["Na", "3b", 0, 0, 0.5], ["V", "6c", 0, 0, 0.2483], ["Cl", "6c", 0, 0, 0.3293], ["Cl", "18f", 0.0171, 0.338, 0.775]], "relaxed_in": "r²SCAN+U+rVV10 (U = 1 eV on V)", "starting_structure": "a calculated one from the Alexandria database"}, "values": {"refractive_index_at_long_wavelengths": 1.72, "electronic_permittivity": 2.96, "refractive_index_at_589_nm": 1.76, "refractive_index_at_589_nm_by_polarisation": {"across c": 1.76, "along c": 1.75}, "birefringence_at_long_wavelengths": 0.009, "birefringence_at_589_nm": 0.01, "abbe_number": 26, "onset_of_direct_absorption_at_1_per_μm_eV": 3.59, "onset_above_band_gap_eV": 0.05, "onset_of_direct_absorption_at_10_per_μm_eV": 3.69, "direct_absorption_at_589_nm_per_μm": 0, "efficiency_of_an_ideal_solar_cell_0.5_μm_thick_by_direct_absorption_percent": 0.9}, "ground_state": {"method": "r²SCAN+U+rVV10", "program": "dft", "energy_above_hull_meV_per_atom": 82, "magnetic_order": "ferromagnetic", "kind_of_order_is_decided_in_this_method": false}, "notes_on_the_results": {"notes": ["Every transition is moved up by 1.28 eV, which makes the least direct gap 3.54 eV, as in HSE06. That is also its band gap.", "The transition across r²SCAN+U+rVV10's least direct gap, at the zone-boundary point k = (0, 0.5, 1), is weak: its Kane energy 2|p|²/m is 0.01 eV, as a mean over polarisations (0.02 across c and 0.00 along c). The first transition at that point whose mean Kane energy is 1 eV or more lies 2.78 eV higher.", "The polarisations' onsets lie close together: their spread, from where one reaches 1 per μm to where all do, is 0.05 eV.", "Up to 11 eV, the mean ε₂, smoothed by 0.1 eV, has 6 peaks, of which the lowest in energy and the most prominent are 1.0 at 3.8 eV, 3.5 at 7.0 eV, 3.4 at 7.8 eV and 2.4 at 8.6 eV.", "The remaining notes are on the crystal's structure and ground state.", "The magnetic order is undecided, since the lowest states are too close to rank with confidence.", "The gap depends on the order: in r²SCAN+U+rVV10 and on the same k-points, another state, with opposed spins and no net moment, has a gap that is 0.05 eV wider."]}, "run_times": {"this_property": ["HSE06 single point with band energies (12 atoms, 25 k-points, bands at 4 k-points, spin-polarised): 63 s on 16 vCPUs (Intel Xeon).", "r²SCAN+U+rVV10 single point with independent-particle optics (12 atoms, 196 k-points, 123 bands, k·p interpolation between the k-points, spin-polarised): 53 s on 16 vCPUs (Intel Xeon).", "r²SCAN+U+rVV10 single point with independent-particle optics (12 atoms, 196 k-points, 1 k-point for the optics, 33 empty bands, spin-polarised): 40 s on 16 vCPUs (Intel Xeon).", "Together these used 42 vCPU-minutes."]}}